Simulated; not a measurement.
{"formula": "K2PaPuO6", "space_group": "P4/mmm", "property": "magnetic ground state among collinear orders", "method": {"name": "r²SCAN+U (U = 1 eV on Pu)", "program": "dft", "known_error": "Our tests don't give its error for the magnetic order of a compound of Np or Pu, and it can choose the wrong order, or give one to a crystal that really has none."}, "notes": ["The moments are spins alone, and a site's is that within a sphere whose radius is about 0.4 of its atom's shortest bond.", "A label such as O3 counts that element's sites, in the structure's order.", "The values with spin–orbit coupling rest on a further run, with no atom moved and the spins started along c. All the others leave it out. A small change in an actinide's spin doesn't show that the coupling matters little.", "Few compounds of Pa have been made, so a missing competing phase is likelier than usual.", "The moments on plutonium are the spins alone, without the orbital moment, which opposes the spin and is usually as large or larger. The real moments on plutonium, and their order, may be quite different, or they may vanish.", "With spin–orbit coupling a gap in r²SCAN+U is usually too narrow, so it needn't be nearer the real one than the gap without."], "caution": "Some of these results are doubtful; see the notes after them.", "structure": {"cell": {"a": 4.314, "c": 8.613}, "sites": [["K", "2g", 0, 0, 0.2591], ["Pa", "1c", 0.5, 0.5, 0], ["Pu", "1d", 0.5, 0.5, 0.5], ["O", "2e", 0, 0.5, 0.5], ["O", "2f", 0, 0.5, 0], ["O", "2h", 0.5, 0.5, 0.2536]], "relaxed_in": "r²SCAN+U (U = 1 eV on Pu)", "starting_structure": "a calculated one from the Alexandria database"}, "values": {"magnetic_order": "antiferromagnetic", "kind_of_order_is_decided_in_this_method": true, "net_moment_μB_per_formula_unit": 0.0, "site_moments_μB": {"Pu": [2.78, -2.78], "O3": [0.03, -0.03]}, "with_spin_orbit": {"sizes_of_spin_moments_μB": {"Pu": 2.59}}, "without_it_on_the_same_k_points": {"sizes_of_spin_moments_μB": {"Pu": 2.78}}, "list_of_orders": [{"order": "the ground state's order (spins opposed in all of the Pu–Pu pairs at 4.31 Å and all at 8.61 Å)", "energy_meV_per_magnetic_atom": -33}, {"order": "spins opposed in all of the Pu–Pu pairs at 4.31 Å and none at 8.61 Å", "energy_meV_per_magnetic_atom": -32}, {"order": "spins opposed in half of the Pu–Pu pairs at 4.31 Å and all at 8.61 Å", "energy_meV_per_magnetic_atom": -16.1}, {"order": "spins opposed in half of the Pu–Pu pairs at 4.31 Å and none at 8.61 Å", "energy_meV_per_magnetic_atom": -15.2}, {"order": "parallel spins", "energy_meV_per_magnetic_atom": 0}]}, "ground_state": {"method": "r²SCAN+U", "program": "dft", "energy_above_hull_meV_per_atom": 15}, "notes_on_the_results": {"notes": ["By their coarse meshes of k-points, the list's energies can be several meV off.", "Spins are opposed in all of the Pu–Pu pairs at 4.31 Å and in none at 6.10 Å. The spins form alternating (111) layers, 2.9 Å apart. The pairs that O bridges at over 140° are Pu–O–Pu at 4.31 Å (180°), all opposed.", "This is the lowest state found from seven collinear starts. The list's distances and energies, per Pu, are from rougher runs with fewer k-points, on the structure relaxed from parallel spins. With the full k-points, and relaxed only where that promised a gain, this state lies 33 meV per Pu below parallel spins. Relaxing this order promised next to no gain, so its structure is the one to which the parallel start relaxed. The list leaves out further states, from −0.9 up.", "The electrons with a U may settle in several states, and this is the lowest that a search found in this cell. A run that starts from free atoms' orbitals, with high parallel spins, ends instead in a metal. That lies 44 meV per atom above the lowest state that a search of the orbitals finds, with both on a starting guess that a learned potential had relaxed and DFT hadn't."]}}